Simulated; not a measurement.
{"formula": "SrPt5As2", "space_group": "Immm", "property": "electric field gradients and quadrupole couplings", "method": {"name": "r²SCAN", "program": "dft", "known_error": "In our tests on 74 crystals, 83 quadrupole couplings of various elements lay typically 10% from the measured ones, and within 25% four times in five, though small ones can be far off."}, "notes": ["The gradients are for atoms at rest. Vzz is the tensor's principal value of largest size. A coupling is the size of eQVzz/h, for the isotope's tabulated quadrupole moment Q (Stone, IAEA, INDC(NDS)-0833, 2021). A site's number counts its element's sites in the structure's order.", "Spin–orbit coupling is left out, which can move the gradients at and beside Pt. In our tests it moved some heavy elements' by next to nothing, and Bi's in Bi₂Se₃ by over half."], "caution": "Some of these results are doubtful; see the notes after them.", "values": {"sites": {"Sr": {"Vzz_1e21_V_per_m2": 4.7, "asymmetry": 0.32, "isotope": "87Sr", "quadrupole_coupling_size_MHz": 34.7, "highest_NQR_line_MHz": 5.73}, "Pt1": {"Vzz_1e21_V_per_m2": null}, "Pt2": {"Vzz_1e21_V_per_m2": null}, "As": {"Vzz_1e21_V_per_m2": 12.3, "asymmetry": 0.17, "Vzz_axis": "along a", "isotope": "75As", "quadrupole_coupling_size_MHz": 92.8, "highest_NQR_line_MHz": 46.6}}}, "structure": {"cell": {"a": 4.171, "b": 7.137, "c": 9.736}, "sites": [["Sr", "2a", 0, 0, 0], ["Pt", "2d", 0.5, 0, 0.5], ["Pt", "8l", 0, 0.1976, 0.3549], ["As", "4j", 0.5, 0, 0.2502]], "relaxed_in": "r²SCAN", "starting_structure": "a calculated one from the Alexandria database"}, "ground_state": {"method": "r²SCAN", "program": "dft", "energy_above_hull_meV_per_atom": 118, "magnetic_order": "none"}, "notes_on_the_results": {"notes": ["In 10²¹ V/m², Vzz comes out as −2.64 (asymmetry 0.14) at Pt1 and +3.38 (asymmetry 0.89) at Pt2. That isn't given as a value, since it's what is left of large parts that cancel, on which our codes have disagreed.", "By Löwdin's projections, As's p orbital along the axis of Vzz holds 1.13 electrons, and the two across it 1.20 each on average. These counts move charge from anions to cations, so they compare only between sites with like neighbours, and to about 0.03 electron. In our tests an imbalance of under 0.2 electron followed the gradient poorly.", "At Sr, a coarser mesh of k-points may change the gradient by up to a quarter, or by 0.04 × 10²¹ V/m² where it is small.", "Where the asymmetry is near 1, Vzz's sign and axis say little."]}, "run_times": {"this_property": ["r²SCAN single point with electric field gradients, 2 runs (8 atoms): 8 s (1,215 k-points) and 15 s (2,880 k-points) on 16 vCPUs (AMD EPYC).", "r²SCAN single point (8 atoms, 640 k-points): 51 s on 4 vCPUs (Intel Xeon).", "Together these used 9.5 vCPU-minutes."]}}